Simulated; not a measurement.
{"fragment": "AlH(CH3)", "formula": "AlCH4", "covered_by": "CH3*, 6 in the cell, or 6.6 a nm²", "face": "CoAl(110)", "about": "Part of a network of reactions for the thermal atomic layer deposition of CoAl on itself. The slab was cut from the crystal at rev-vdW-DF2's lattice (a = 2.839 Å), and is 6.2 Å thick, with its lowest 50% of atoms held and Al and Co outermost. It's the face that NiAl and RhAl have lowest in rev-vdW-DF2, and its surface energy is 5% above that of CoAl's own lowest, (210), at the middle of the film's range of chemical potentials. In rev-vdW-DF2's tests of this slab with Cl, CO and an adatom, a finer k-mesh than the energies' moved an energy of adsorption by up to 0.02 eV (0.8%), a wider cell (where the site was the same) by 0.006 eV (0.3%), and more held layers by 0.04 eV (1.9%), where the percentages are of those energies' mean size. The clean slab has no moment in rev-vdW-DF2, but r²SCAN+rVV10 has a magnetic state that is 41 meV an atom lower, which isn't used.", "method": "Plane-wave PAW DFT in our DFT code. rev-vdW-DF2 made the structures and vibrations, from starts that learned potentials proposed, and r²SCAN+rVV10, optB88-vdW and RPBE are single points on those structures. optB88-vdW is close kin to rev-vdW-DF2, so their agreement shows little. RPBE has no dispersion, so it binds large fragments too weakly, to the slab and to each other. A star marks what is adsorbed. Energies are electronic, with no zero-point energy unless they say so. PET-MAD ran with D3 dispersion. The slab is Al32Co32, with its lowest 32 atoms held, in a cell of 0.91 nm² by 22.5 Å, with a dipole correction. Its k-mesh is 2×2 shifted for structures and 3×3 shifted for energies, which are extrapolated from a Gaussian smearing of 0.2 eV. Each energy had a search for lower electronic states. rev-vdW-DF2's also tested for a magnet, and the other methods have spin only where it found one. In a bond or a structure the slab's atoms are marked (s) and the layer's (l), and z is from the slab's highest atom under the layer alone. Atoms count as bonded within 1.22 times the sum of their covalent radii plus 0.1 Å, and hollows of different stacking aren't told apart. Wavenumbers are with the slab held still, so by the reduced mass the stretch of a bond to one of its atoms is too low, by up to about half where that atom is much the lighter. The layer is held still too, so the stretch of a heavy atom's bond to one of its light atoms can be several times too low. The layer's copies are spectators, and whatever the equation names is added to them. Every structure has that same count, which stay whole on the slab but are arranged anew, and its energy is taken against the layer alone, as its own search arranged it, which needn't be the lowest way. What is added can squeeze the spectators into the rest of a small cell, which can cost more than on a wide face at this coverage. Only a metal atom that is added, bare or in a complex, may bond to spectators, and not if one of its ligands is their like. Any other bond to one counts as another species, and so as another step. Whether such a layer would form, or last at a process's temperature, isn't tested here.", "the_layer_alone_in_rev-vdW-DF2": {"copies_by_their_bonds": {"C to 1 Al and 1 Co": 2, "C to 1 Co": 2, "C to 1 Al and 2 Co": 2}}, "known_errors": ["Against 9 binding energies of H, O and small molecules on Ru, Rh and Ir, derived from measurements, the mean absolute error was 0.33 eV (29% of the mean size) in rev-vdW-DF2, 0.49 (43%) in r²SCAN+rVV10, 0.33 (29%) in optB88-vdW and 0.29 (25%) in RPBE. In rev-vdW-DF2, all of them were too strong. RPBE's error is mostly that of NH₃ and two alkanes, which it binds too weakly or not at all. In rev-vdW-DF2, 7 differences between them of over 0.2 eV (0.61 on average) were 25% off, and 100% had the right sign. So rev-vdW-DF2 missed our pass mark (0.2 eV and 25%, with differences under 50% off and 85% right in sign). Trends between faces are barely tested. No measured case had a halogen, a precursor or a large ligand, or was on Mo or a compound.", "In all 26 whole reactions that were checked against tabulated enthalpies (of metal halides, carbonyls and RuO₄), all four methods put the way from the gaseous precursor to the film too far uphill, by a mean 1.6 to 1.9 eV a molecule (47% to 57% of the mean size). Their spread doesn't show this error, and how it's shared among the steps is unknown.", "That check is of clean faces. Among spectators only two values were checked, water's binding among O on Ru and CO's barrier to burning among O on Rh (with 0.44 of a layer, against the measured 0.5), and the mean absolute error was 0.18 eV (20% of the mean size) in rev-vdW-DF2, 0.33 (37%) in r²SCAN+rVV10, 0.18 (21%) in optB88-vdW and 0.27 (30%) in RPBE. These are too few for a pass.", "A lower arrangement may exist. A fragment that is no step's reactant has seldom had such a start.", "Of 161 random states and tops on covered faces, a search twice as long from another seed found one lower by over 0.1 eV for 29 (18%), by 1.12 eV at most, and only a higher one for 25. It found one for 1 of the 2 that had none.", "In 14 random cases with no spin in the narrower cells, VASP's r²SCAN+rVV10 gave the saddles' heights over their two ends within 0.008 eV of this program's on average (1.0% of their mean size), and 0.04 eV at worst."], "search": "The learned potential PET-MAD relaxed 64 starts, and then 32 changes to the lowest. Some were set aside, as it bonded to a spectator (18 starts); a spectator rose out of contact with the slab (13 starts); it broke up (1 start). Another learned potential relaxed the lowest again. DFT relaxed 3 of the proposed structures.", "reaction": "Al(solid) + CH4(g) → AlH(CH3)*", "its_energy_eV": {"covered": {"rev-vdW-DF2": -0.76, "r²SCAN+rVV10": -0.88, "optB88-vdW": -0.84, "RPBE": -0.04, "range": "0.84 eV, 133% of their mean size (0.12 eV without RPBE)", "signs": "agree"}, "clean": {"rev-vdW-DF2": -1.55, "r²SCAN+rVV10": -1.77, "optB88-vdW": -1.58, "RPBE": -1.12}}, "rise_from_the_clean_face_eV": {"rev-vdW-DF2": 0.78, "r²SCAN+rVV10": 0.9, "optB88-vdW": 0.74, "RPBE": 1.08, "range": "0.34 eV, 39% of their mean size (0.16 eV without RPBE)", "signs": "agree"}, "in_rev-vdW-DF2": {"bonded": "Al to 2 Al and 2 Co; H to 1 Co", "bonded_on_the_clean_face": "Al to 2 Al and 2 Co; H to 1 Co", "bonds_to_the_slab_Å": {"Al1–Co(s)": [2.32, 2.36], "Al1–Al(s)": [2.77, 2.85], "H6–Co(s)": [1.53]}, "own_bonds_Å": {"Al1–C2": 1.96, "C2–H3": 1.1, "C2–H4": 1.1, "C2–H5": 1.1, "Al1–H6": 1.9}, "bader_charge_e": 0.64, "bader_charges_e": {"Al1": 1.78, "C2": -0.73, "H3": 0.0, "H4": 0.01, "H5": 0.01, "H6": -0.43}, "work_function_eV": {"the_layer_alone": 4.19, "with_it": 4.12}, "wavenumbers_cm-1": "53 77 105 182 216 256 392 622 645 650 824 1177 1395 1397 1785 2933 3001 3012", "to_the_nearest_spectators_Å": ["H6–H(l) 2.30", "Al1–H(l) 2.80", "Al1–C(l) 2.90"], "structure_Å": "Al1 0.00 0.00 1.84; C2 0.05 0.07 3.79; H3 1.06 -0.13 4.18; H4 -0.63 -0.68 4.23; H5 -0.26 1.06 4.17; H6 -0.64 -1.72 1.38; Al(s) -1.60 1.21 -0.08; Al(s) 1.76 -1.17 -0.07; Co(s) -0.76 -1.14 -0.04; Co(s) 0.95 1.22 0.06; H(l) -2.41 -2.69 2.48; H(l) 2.00 -1.92 2.21; C(l) 1.56 2.44 1.67"}, "run_times": ["a search for a fragment's layers with the learned potential PET-MAD (116 atoms): 4,839 s on 16 vCPUs (AMD EPYC).", "anneals by molecular dynamics, and relaxations with a learned potential, and not DFT (88 atoms): 26 s on one shared H100.", "relaxations with a learned potential, and not DFT, 2 runs (88 to 94 atoms): 2 s each on one shared H100.", "rev-vdW-DF2 relaxation of a slab in our DFT code, 8 runs (88 to 94 atoms): 54 to 116 s each on 16 vCPUs (AMD EPYC, Intel Xeon).", "rev-vdW-DF2 single point on a slab in our DFT code, with a search for lower electronic states, 3 runs (88 to 94 atoms): 22 to 685 s each on 16 vCPUs (AMD EPYC).", "a search for a fragment's poses with the learned potential PET-MAD (70 atoms): 186 s on 16 vCPUs (AMD EPYC).", "a search for a fragment's poses among spectators with the learned potential PET-MAD (94 atoms): 349 s on 16 vCPUs (AMD EPYC).", "r²SCAN+rVV10 single point on a slab in our DFT code, with a search for lower electronic states, 2 runs (88 to 94 atoms): 98 to 211 s each on 16 vCPUs (AMD EPYC, Intel Xeon).", "optB88-vdW single point on a slab in our DFT code, with a search for lower electronic states, 2 runs (88 to 94 atoms): 39 to 67 s each on 16 vCPUs (AMD EPYC, Intel Xeon).", "RPBE single point on a slab in our DFT code, with a search for lower electronic states, 2 runs (88 to 94 atoms): 20 to 31 s each on 16 vCPUs (AMD EPYC).", "rev-vdW-DF2 force constants of an adsorbate by finite differences in our DFT code (94 atoms): 312 s on 16 vCPUs (AMD EPYC)."]}